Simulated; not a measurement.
{"formula": "K4AtO5", "space_group": "I4", "property": "refractive index and optical absorption", "method": {"name": "r²SCAN by independent particles, moved to HSE06's gap, without excitons, local fields, phonons or spin–orbit coupling", "program": "dft", "known_error": "We have no test on magnets, and in our tests on 54 other crystals with direct gaps over 1.2 eV, it missed the refractive index measured below the gap by 3% on average."}, "notes": ["In a magnet one shift for all transitions is crude, and those within an ion's own shell, which colour many such crystals, are missing. If p, d or f levels of At form a band edge, spin–orbit coupling mixes them, which can brighten a weak or forbidden transition, though not one that parity forbids.", "The onsets share the error of HSE06's gap. We have no test on such magnets, and in our tests on 44 magnetic insulators of 3d metals HSE06 missed the measured gap by 0.7 eV on average.", "The remaining notes are on the crystal's structure and ground state.", "Nearly all the compounds of At from which the hull is built are copies of like elements' compounds, so a missing competing phase is likelier than usual.", "Spin–orbit coupling, left out unless a result names it, is strong in At. In our r²SCAN tests it raised four astatides' formation energies by 0.2 eV per At atom, lowered KAtF₄'s by as much, and narrowed the astatides' gaps by up to 0.9 eV.", "r²SCAN can choose the wrong magnetic order, or give one to a crystal that really has none."], "caution": "Some of these results are doubtful; see the notes after them.", "structure": {"cell": {"a": 8.215, "c": 5.515}, "sites": [["K", "8c", 0.0922, 0.3008, 0], ["At", "2a", 0, 0, 0.4741], ["O", "2a", 0, 0, 0.1203], ["O", "8c", 0.0788, 0.2389, 0.5049]], "relaxed_in": "r²SCAN", "starting_structure": "a guess, made by putting other elements into another crystal's structure, with its cell estimated from like compounds, by learned potentials and a fit to DFT's volumes"}, "values": {"refractive_index_at_long_wavelengths": 1.84, "electronic_permittivity": 3.4, "refractive_index_at_589_nm": 1.89, "refractive_index_at_589_nm_by_polarisation": {"across c": 2.0, "along c": 1.63}, "birefringence_at_long_wavelengths": 0.162, "birefringence_at_589_nm": 0.414, "abbe_number": null, "onset_of_direct_absorption_at_1_per_μm_eV": 1.78, "onset_above_band_gap_eV": 0.1, "onset_of_direct_absorption_at_10_per_μm_eV": 1.82, "direct_absorption_at_589_nm_per_μm": 0.017, "efficiency_of_an_ideal_solar_cell_0.5_μm_thick_by_direct_absorption_percent": 13.2}, "ground_state": {"method": "r²SCAN", "program": "dft", "energy_above_hull_meV_per_atom": 19, "magnetic_order": "antiferromagnetic", "kind_of_order_is_decided_in_this_method": false}, "notes_on_the_results": {"notes": ["Every transition is moved up by 0.85 eV, which makes the least direct gap 1.78 eV, as in HSE06. The band gap in HSE06 is 1.68 eV, and without phonons nothing is absorbed between the two.", "The transition across r²SCAN's least direct gap is weak: its Kane energy 2|p|²/m is 0.07 eV, as a mean over polarisations (0.05 across c and 0.13 along c). No transition at that point up to 3.0 eV higher has a mean Kane energy of 1 eV. But absorption is strong just above that gap, so the transition across the least direct gap doesn't describe the edge.", "The polarisations' onsets lie close together: their spread, from where one reaches 1 per μm to where all do, is 0.03 eV.", "Up to 9 eV, the mean ε₂, smoothed by 0.1 eV, has 6 peaks, of which the lowest in energy and the most prominent are 2.0 at 2.7 eV, 1.5 at 3.9 eV, 8.0 at 6.6 eV and 3.7 at 8.7 eV.", "Light of 589 nm lies above the direct gap, so the index there is the real part of a complex one, which we haven't tested and which can change fast with the wavelength. The mean index rises by 0.7616 from 656 to 486 nm, for an Abbe number of 1.2, which doesn't count, since the crystal absorbs at or near those wavelengths.", "Sunlight (AM1.5G) offers 23.0 mA/cm² above the band gap of 1.68 eV, of which a film 500 nm thick on a mirror, with no reflection at its front, absorbs 10.5 by direct transitions. With only the radiative loss of a perfect absorber with that gap, a film's efficiency would be 13.2%.", "The order of its spins splits polarisations that the given structure makes alike, so the spread of the onsets is unsure, and the birefringence may owe something to that order.", "The remaining notes are on the crystal's structure and ground state.", "The magnetic order is undecided, since the lowest states are too close to rank with confidence.", "The gap depends on the order: in r²SCAN and on the same k-points, another state, with a net moment of 1.0 μB per formula unit, has a gap that is 0.35 eV narrower.", "Where a spin is spread over several atoms, as here, the gap in r²SCAN was typically about half of HSE06's in our tests."]}, "run_times": {"this_property": ["HSE06 single point with band energies (20 atoms, 24 k-points, bands at 5 k-points, spin-polarised): 62 s on 16 vCPUs (AMD EPYC).", "r²SCAN single point with independent-particle optics, 2 runs (20 atoms, 128 k-points, spin-polarised): 1.8 min (1 k-point for the optics, 28 empty bands) and 87 min (73 empty bands, k·p interpolation between the k-points) on 16 vCPUs (AMD EPYC).", "Together these used 24 vCPU-hours."]}}